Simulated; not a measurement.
{"formula": "Sc2IrGa3", "space_group": "Fmmm", "property": "electric field gradients and quadrupole couplings", "method": {"name": "r²SCAN", "program": "dft", "known_error": "These runs use's own PAW data, which differ from the ground state's."}, "notes": ["The gradients are for atoms at rest. Vzz is the tensor's principal value of largest size. A coupling is the size of eQVzz/h, for the isotope's tabulated quadrupole moment Q (Stone, IAEA, INDC(NDS)-0833, 2021). A site's number counts its element's sites in the structure's order.", "Spin–orbit coupling is left out, which can move the gradients at and beside Ir. In our tests it moved some heavy elements' by next to nothing, and Bi's in Bi₂Se₃ by over half."], "caution": "Some of these results are doubtful; see the notes after them.", "structure": {"cell": {"a": 6.353, "b": 8.686, "c": 14.927}, "sites": [["Sc", "8f", 0.25, 0.25, 0.25], ["Sc", "8g", 0.2418, 0, 0], ["Ir", "8i", 0, 0, 0.162], ["Ga", "8i", 0, 0, 0.3305], ["Ga", "16m", 0, 0.2494, 0.4166]], "relaxed_in": "r²SCAN", "starting_structure": "a calculated one from the Alexandria database"}, "values": {"sites": {"Sc1": {"Vzz_1e21_V_per_m2": 2.29, "asymmetry": 0.14, "isotope": "45Sc", "quadrupole_coupling_size_MHz": 12.2, "highest_NQR_line_MHz": 2.61}, "Sc2": {"Vzz_1e21_V_per_m2": 2.68, "asymmetry": 0.04, "isotope": "45Sc", "quadrupole_coupling_size_MHz": 14.3, "highest_NQR_line_MHz": 3.06}, "Ir": {"Vzz_1e21_V_per_m2": 34.8, "asymmetry": 0.05, "Vzz_axis": "along a", "isotope": "191Ir", "quadrupole_coupling_size_MHz": 686, "highest_NQR_line_MHz": 343}, "Ga1": {"Vzz_1e21_V_per_m2": 10.6, "asymmetry": 0.52, "isotope": "69Ga", "quadrupole_coupling_size_MHz": 43.7, "highest_NQR_line_MHz": 22.8}, "Ga2": {"Vzz_1e21_V_per_m2": 10.6, "asymmetry": 0.69, "isotope": "69Ga", "quadrupole_coupling_size_MHz": 43.7, "highest_NQR_line_MHz": 23.5}}}, "ground_state": {"method": "r²SCAN", "program": "dft", "energy_above_hull_meV_per_atom": 71, "magnetic_order": "none"}, "notes_on_the_results": {"notes": ["By Löwdin's projections in the DFT code, Ir's d orbitals hold 8.11 electrons, and dxy + dx²−y² − (dxz + dyz)/2 − dz² is −0.05, with z along the axis of Vzz. These counts move charge from anions to cations, so they compare only between sites with like neighbours, and to about 0.03 electron. A positive imbalance makes Vzz more positive, but uneven p orbitals, which aren't counted, often outweigh it.", "The gradient at Ir is less sure than the known error says.", "At Sc1, Sc2, Ga1 and Ga2, a coarser mesh of k-points may change the gradient by up to a quarter, or by 0.04 × 10²¹ V/m² where it is small.", "The remaining notes are on the crystal's structure and ground state.", "Another structure of this formula, one from OQMD in space group P6_3/mmc, lies 46 meV per atom below the crystal."]}, "run_times": {"this_property": ["r²SCAN single point with electric field gradients (12 atoms, 1,008 k-points): 2.3 min on 4 vCPUs (Intel Xeon).", "r²SCAN single point with electric field gradients on a coarser k-mesh as a check (12 atoms, 504 k-points): 47 s on 4 vCPUs (Intel Xeon).", "r²SCAN single point (12 atoms, 504 k-points): 19 s on 16 vCPUs (Intel Xeon).", "Together these used 17 vCPU-minutes."]}}